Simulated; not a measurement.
{"formula": "Sr6NiPd", "space_group": "P-31c", "property": "magnetic ground state among collinear orders", "method": {"name": "r²SCAN", "program": "dft", "known_error": "On metals of V to Ni other than oxides and halides in our tests, it told rightly whether a magnet has a net moment or is an antiferromagnet in 82 of 96, made strong magnets' net moments 14% too large on average, and gave moments to 13 of 22 that have no magnetic order. Its competing phases and elements may have used any of our builds. Put on one zero, their energies agreed within 0.13 meV per atom in nine of ten, but about one magnetic run in fifty ended in another state."}, "notes": ["The moments are spins alone, and a site's is that within a sphere whose radius is about 0.4 of its atom's shortest bond.", "The polarisation is averaged over about 0.1 eV.", "Moments that are too large can reverse the polarisation's sign, as they do in iron.", "In our tests r²SCAN made most magnetic metals' net moments too large, a few by over half. A weak moment can be several times too large, and even a large one may not be real."], "caution": "Some of these results are doubtful; see the notes after them.", "structure": {"cell": {"a": 7.391, "c": 14.328}, "sites": [["Sr", "12i", 0.0089, 0.3301, 0.123], ["Ni", "2b", 0, 0, 0], ["Pd", "2c", "1/3", "2/3", 0.25]], "relaxed_in": "r²SCAN", "starting_structure": "a calculated one from the Alexandria database"}, "values": {"magnetic_order": "ferromagnetic", "kind_of_order_is_decided_in_this_method": false, "net_moment_μB_per_formula_unit": 0.14, "magnetisation_T": 0.005, "site_moments_μB": {"Ni": 0.18}, "spin_polarisation_at_fermi_level_percent": 20, "list_of_orders": [{"order": "parallel spins", "energy_meV_per_magnetic_atom": 0}, {"order": "parallel spins on Ni with the smaller Ni opposed (0.2 μB on only half of the Ni)", "energy_meV_per_magnetic_atom": 1.4}, {"order": "spins opposed in half of the Ni–Ni pairs at 7.16 Å", "energy_meV_per_magnetic_atom": 2.7}, {"order": "no moments", "energy_meV_per_magnetic_atom": 12.0}]}, "ground_state": {"method": "r²SCAN", "program": "dft", "energy_above_hull_meV_per_atom": 47}, "notes_on_the_results": {"notes": ["By their coarse meshes of k-points, the list's energies can be several meV off.", "The magnetic order is undecided, since the lowest states are too close to rank with confidence. The values are for one of them. DFT often gives a metal weak moments that the real one lacks, so this one's may not be real.", "No state is clearly lower than this one, of those found from seven collinear starts. The list's distances and energies, per Ni, are from rougher runs with fewer k-points, on the structure relaxed from parallel spins. With the two compared states relaxed and with the full k-points, the best other state lies 2.0 meV per Ni higher. The best other state turns over less often than the simplest orders do, as with two layers up and two down, or unevenly, as with one spin in four. None of those simplest orders was found below the state without moments. Against parallel spins, that lies at +13.1 meV per Ni with the full k-points. One rougher run, whose opposed spins are slight within the atomic spheres, ended 1.9 meV per Ni above parallel spins, and isn't counted among the other states."]}}